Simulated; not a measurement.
{"formula": "Li2V3WN6", "space_group": "C2/m", "property": "relaxed structure and formation energy", "method": {"name": "r²SCAN", "program": "dft", "known_error": "On magnetic metals in our tests, it missed measured formation enthalpies by 0.08 eV per atom and volumes by 2% on average. Its competing phases and elements may have used any of our builds. Put on one zero, their energies agreed within 0.13 meV per atom in nine of ten, but about one magnetic run in fifty ended in another state."}, "notes": ["A learned potential took the relaxation's first steps, and DFT finished it. No distortion of lower symmetry was looked for, except any that an order of spins or orbitals brings, so the crystal may be unstable against one.", "The values with spin–orbit coupling rest on a further run, with no atom moved and the spins started along c. All the others leave it out.", "The hull is built from a list of measured and predicted phases of these elements, in the same method. Most of those were relaxed by a learned potential and then loosely by DFT, which in a few left the potential's cell as it was.", "In our tests the cohesive energies of 22 transition metals missed by 0.4 eV per atom on average, and a compound carries its elements' errors in proportion.", "The states at the Fermi level are averaged over about 0.1 eV.", "A label such as V1 counts that element's sites, in the structure's order.", "The formation energy is relative to bcc Li, bcc V, bcc W and N₂ molecules.", "Our list of phases has no other structure of this formula, so none was compared.", "r²SCAN can give a metal moments that are too large, or that the real one lacks, and can choose the wrong order."], "caution": "Some of these results are doubtful; see the notes after them.", "structure": {"cell": {"a": 4.986, "b": 8.673, "c": 5.029, "beta": 108.42}, "sites": [["Li", "4g", 0, 0.163, 0], ["V", "2c", 0, 0, 0.5], ["V", "4h", 0, 0.3149, 0.5], ["W", "2b", 0, 0.5, 0], ["N", "4i", 0.2624, 0, 0.2671], ["N", "8j", 0.2496, 0.1648, 0.7482]], "relaxed_in": "r²SCAN", "before_relaxation": {"source": "a calculated one from the Alexandria database", "space_group": "C2/m", "cell": {"a": 5.015, "b": 8.707, "c": 5.074, "beta": 108.63}, "sites": [["Li", "4g", 0, 0.1629, 0], ["V", "2c", 0, 0, 0.5], ["V", "4h", 0, 0.3167, 0.5], ["W", "2b", 0, 0.5, 0], ["N", "4i", 0.2607, 0, 0.2683], ["N", "8j", 0.2485, 0.1657, 0.7482]]}}, "values": {"formation_energy_eV_per_atom": -1.065, "energy_above_hull_meV_per_atom": 2, "cohesive_energy_eV_per_atom": 5.55, "band_gap_eV": 0.0, "states_at_fermi_level_per_eV_per_atom": 0.23, "unenhanced_sommerfeld_coefficient_mJ_per_K2_per_mol_of_atoms": 0.54, "density_g_per_cm3": 6.99, "volume_Å3_per_atom": 8.6, "magnetic_order": "ferrimagnetic", "kind_of_order_is_decided_in_this_method": false, "net_moment_μB_per_formula_unit": 0.75, "formation_energy_with_spin_orbit_eV_per_atom": -1.06, "band_gap_with_spin_orbit_eV": 0.0, "states_at_fermi_level_with_spin_orbit_per_eV_per_atom": 0.23, "dimensions_of_bonding": 3, "is_polar": false, "nearest_neighbours_Å": {"V–N": 1.95, "Li–N": 2.04, "W–N": 2.05}, "neighbours": {"Li": "6 N (2 at 2.04 and 4 at 2.10 Å) [LiN₆ octahedron, angles 88 to 95°]", "V1": "6 N (2 at 2.01 and 4 at 2.04 Å), 6 V (2 at 2.73 and 4 at 2.97 Å), 4 Li at 2.89 Å and 2 W at 2.93 Å [VN₆ octahedron]", "V2": "6 N (2 at 1.95, 2 at 2.03 and 2 at 2.12 Å), 6 V (3 at 2.73, 2 at 2.97 and 1 at 3.21 Å), 4 Li (2 at 2.84 and 2 at 2.93 Å) and 2 W at 2.98 Å [VN₆ octahedron, angles 81 to 96°]", "W": "6 N at 2.05 Å, 6 Li (4 at 2.87 and 2 at 2.92 Å) and 6 V (2 at 2.93 and 4 at 2.98 Å) [WN₆ octahedron]", "N1": "3 V (1 at 2.01 and 2 at 2.12 Å), 1 W at 2.05 Å and 2 Li at 2.10 Å", "N2": "3 V (1 at 1.95, 1 at 2.03 and 1 at 2.04 Å), 2 Li at 2.04 and 2.10 Å and 1 W at 2.05 Å"}, "shortest_distances_of_other_pairs_Å": {"Li–Li": 2.83}, "lowest_mixture_of_other_formulas": [{"formula": "LiV3N4", "space_group": "Pnn2", "share_of_atoms": 0.667, "formation_energy_eV_per_atom": -1.201, "structure_is_by_analogy": true}, {"formula": "Li5W7N12", "space_group": "P-31m", "share_of_atoms": 0.27, "formation_energy_eV_per_atom": -0.815, "structure_is_from": "our own calculations"}, {"formula": "Li6WN4", "space_group": "P4_2/nmc", "share_of_atoms": 0.05, "formation_energy_eV_per_atom": -0.914, "structure_is_from": "the Materials Project"}, {"formula": "N2", "space_group": "Pa-3", "share_of_atoms": 0.013, "formation_energy_eV_per_atom": -0.016, "structure_is_from": "the Materials Project"}], "energy_above_that_mixture_meV_per_atom": 2}, "notes_on_the_results": {"notes": ["Through its 6 N, Li shares edges with 3 Li, 6 V and 3 W, and corners with 6 V. Through its 6 N, each V shares edges with 4 Li, 6 V and 2 W, and corners with 4 Li and 2 W. Through its 6 N, W shares edges with 6 Li and 6 V, and corners with 6 V.", "The magnetic order is undecided, since the lowest states are too close to rank with confidence.", "Without a U, r²SCAN may turn an insulating nitride with moments into a metal: in our tests HSE06 opened a gap of over 0.3 eV in 12 of 40 such metals."]}, "run_times": {"relaxation_and_ground_state": ["The learned potential PET-OMat, first guess at the structure, which DFT may not use (12 atoms): 6 s on 4 vCPUs (Intel Xeon).", "r²SCAN single point (12 atoms, 100 k-points, spin-polarised): 46 s on 4 vCPUs (Intel Xeon).", "r²SCAN single point, 6 runs (24 atoms, 144 k-points, spin-polarised, light settings): 54 s to 2.9 min each on 16 vCPUs (Intel Xeon), summing to 11 min.", "r²SCAN relaxation, 4 runs (spin-polarised): from 16 s (12 atoms, 448 k-points, 6 steps) to 52 s (24 atoms, 245 k-points, 5 steps) on 16 vCPUs (Intel Xeon), summing to 2.2 min.", "r²SCAN single point (12 atoms, 288 k-points, light settings): 10 s on 4 vCPUs (Intel Xeon).", "r²SCAN single point, 10 runs (spin-polarised): from 8 s (12 atoms, 288 k-points, light settings) to 95 s (24 atoms, 144 k-points, light settings) on 16 vCPUs (Intel Xeon), summing to 5.2 min.", "r²SCAN single point with band energies (12 atoms, 10×10×10 k-mesh, bands at 631 k-points, spin-polarised): 61 s on 16 vCPUs (Intel Xeon).", "r²SCAN single point with density of states (12 atoms, 192 k-points, 1,536-point k-mesh for the density of states, spin-polarised): 17 s on 16 vCPUs (Intel Xeon).", "r²SCAN+SOC single point with density of states (12 atoms, 192 k-points, 1,536-point k-mesh for the density of states): 62 s on 16 vCPUs (Intel Xeon).", "Together these used 5.6 vCPU-hours."]}}